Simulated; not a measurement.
{"formula": "LiSc3I8", "space_group": "R-3m", "property": "relaxed structure and formation energy", "method": {"name": "r²SCAN+rVV10", "program": "our DFT code", "known_error": "On layered crystals in our tests, it missed measured formation enthalpies by 0.08 eV per atom and volumes by 1.9% on average. Its competing phases and elements may have used any of our builds. Put on one zero, their energies agreed within 0.13 meV per atom in nine of ten, but about one magnetic run in fifty ended in another state."}, "notes": ["A learned potential took the relaxation's first steps, and DFT finished it. No distortion of lower symmetry was looked for, except any that an order of spins or orbitals brings, so the crystal may be unstable against one.", "The values with spin–orbit coupling rest on a further run, with no atom moved and the spins started along c. All the others leave it out. In our tests on six compounds, our DFT code and VASP differed by 0.01 eV per atom on average in the coupling's effect on the formation energy.", "The hull is built from a list of measured and predicted phases of these elements, in the same method. Most of those were relaxed by a learned potential and then loosely by DFT, which in a few left the potential's cell as it was.", "In our tests the cohesive energies of 22 transition metals missed by 0.4 eV per atom on average, and a compound carries its elements' errors in proportion.", "The states at the Fermi level are averaged over about 0.1 eV.", "A label such as I1 counts that element's sites, in the structure's order.", "The formation energy is relative to bcc Li, hcp Sc (ferromagnetic in r²SCAN+rVV10, unlike the real metal; the moments lower that metal by about 40 meV per Sc atom) and solid I₂.", "Without a U, r²SCAN+rVV10 can turn an insulating oxide or halide with moments into a metal.", "r²SCAN+rVV10 can give a metal moments that are too large, or that the real one lacks, and can choose the wrong order."], "caution": "Some of these results are doubtful; see the notes after them.", "values": {"formation_energy_eV_per_atom": -1.375, "energy_above_hull_meV_per_atom": 1, "cohesive_energy_eV_per_atom": 3.53, "band_gap_eV": 0.0, "states_at_fermi_level_per_eV_per_atom": 0.26, "unenhanced_sommerfeld_coefficient_mJ_per_K2_per_mol_of_atoms": 0.61, "density_g_per_cm3": 4.7, "volume_Å3_per_atom": 34.06, "magnetic_order": "ferromagnetic", "kind_of_order_is_decided_in_this_method": false, "net_moment_μB_per_formula_unit": 2.0, "formation_energy_with_spin_orbit_eV_per_atom": -1.356, "band_gap_with_spin_orbit_eV": 0.0, "states_at_fermi_level_with_spin_orbit_per_eV_per_atom": 0.26, "dimensions_of_bonding": 2, "is_polar": false, "nearest_neighbours_Å": {"Sc–I": 2.92, "Li–I": 2.93}, "neighbours": {"Li": "6 I at 2.93 Å [LiI₆ octahedron]", "Sc": "6 I (4 at 2.92 and 2 at 2.96 Å) [ScI₆ octahedron]", "I1": "3 Sc at 2.96 Å", "I2": "2 Sc at 2.92 Å and 1 Li at 2.93 Å"}, "lowest_mixture_of_other_formulas": [{"formula": "LiSc2I6", "space_group": "P31c", "share_of_atoms": 0.75, "formation_energy_eV_per_atom": -1.398, "structure_is_by_analogy": true}, {"formula": "Sc12I25", "space_group": "P-1", "share_of_atoms": 0.247, "formation_energy_eV_per_atom": -1.326, "structure_is_from": "the Materials Project"}, {"formula": "Sc", "share_of_atoms": 0.003}], "energy_above_that_mixture_meV_per_atom": 1}, "structure": {"cell": {"a": 8.223, "c": 20.936}, "sites": [["Li", "3a", 0, 0, 0], ["Sc", "9e", 0.5, 0, 0], ["I", "6c", 0, 0, 0.249], ["I", "18h", 0.1661, 0.8339, 0.5848]], "relaxed_in": "r²SCAN+rVV10", "before_relaxation": {"source": "a calculated one from the Alexandria database", "space_group": "C2/m", "cell": {"a": 14.378, "b": 8.298, "c": 9.134, "beta": 122.42}, "sites": [["Li", "2a", 0, 0, 0], ["Sc", "2b", 0, 0.5, 0], ["Sc", "4e", 0.25, 0.25, 0], ["I", "4i", 0.2437, 0, 0.223], ["I", "4i", 0.2553, 0, 0.7703], ["I", "8j", 0.008, 0.2515, 0.7773]]}}, "notes_on_the_results": {"notes": ["The crystal's relaxation began in space group C2/m with 12 atoms in the primitive cell, and ended within 0.03 Å of the higher symmetry of space group R-3m.", "Through its 6 I, Li shares edges with 6 Sc. Through its 6 I, Sc shares edges with 2 Li and 4 Sc.", "The strongest bonds, judged by their lengths, form layers, and the shortest contact between those is I–I at 4.23 Å.", "No other structure of this formula was found to lie lower.", "The magnetic order is undecided, since the lowest states are too close to rank with confidence."]}, "run_times": {"relaxation_and_ground_state": ["The learned potential PET-MAD, first guess at the structure, which DFT may not use (12 atoms): 16 s on 4 vCPUs (AMD EPYC).", "Our DFT code, r²SCAN+rVV10 single point, 2 runs (12 atoms): 20 s (48 k-points, light settings) and 26 s (24 k-points, spin-polarised) on 4 vCPUs (Intel Xeon).", "Our DFT code, r²SCAN+rVV10 single point, 15 runs (spin-polarised, light settings): from 5 s (12 atoms, 48 k-points) to 70 s (48 atoms, 12 k-points) on 16 vCPUs, summing to 4.6 min.", "Our DFT code, r²SCAN+rVV10 relaxation, 5 runs: from 14 s (12 atoms, 120 k-points, 6 steps) to 3.6 min (24 atoms, 64 k-points, spin-polarised, 6 steps) on 16 vCPUs, summing to 5.7 min.", "Our DFT code, r²SCAN+rVV10 single point with band energies, 2 runs (12 atoms, 6×6×6 k-mesh, spin-polarised): 33 s (bands at 150 k-points) and 48 s (bands at 5 k-points) on 16 vCPUs.", "Our DFT code, r²SCAN+rVV10 single point with density of states (12 atoms, 48 k-points, 384-point k-mesh for the density of states, spin-polarised): 28 s on 16 vCPUs (AMD EPYC).", "Our DFT code, r²SCAN+rVV10+SOC single point with density of states (12 atoms, 48 k-points, 384-point k-mesh for the density of states): 65 s on 16 vCPUs (AMD EPYC).", "Together these used 3.6 vCPU-hours."]}}